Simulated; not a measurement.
{"conductor": "Zr (hcp)", "boundary": "(22-45)[1-100] symmetric tilt boundary", "disorientation_deg": 76, "series": ["The resistance of grain boundaries in Zr (hcp): symmetric tilt about [1-100]", "The resistance of the (22-45)[1-100] symmetric tilt boundary in hcp conductors"], "method": "Landauer transmission at zero bias between two semi-infinite perfect crystals, from plane-wave PAW DFT in our DFT code, in r²SCAN, PBEsol and LAK (the meta-GGA of Lebeda, Aschebrock and Kümmel), all on one structure. The junction's potential comes from a slab of 175 atoms, with about 15 Å or more of each crystal, k-points that span 38 Å or more, a Gaussian smearing of 0.1 eV and no search for lower electronic states. Each crystal's potential comes from a bulk run of its own. The plane waves fade out smoothly around 300 eV in r²SCAN, 300 eV in PBEsol and 570 eV in LAK. The conductance per area, G, is averaged over the electrons' energies at 300 K, with the atoms at rest, and is summed over 535 inequivalent k-points in r²SCAN, which the program refined. With G₁ and G₂ the perfect crystals' ballistic conductances, the specific resistance is 1/G − (1/G₁ + 1/G₂)/2, a formula that takes the arriving electrons' directions to be randomised. 1 fΩ m² is 10⁻¹⁵ Ω m². In r²SCAN, PBEsol and LAK we left out the program's second self-consistent run, at 300 K and on refined k-points.", "structure_found_by": "The clean boundary is flat, ordered and at 0 K. 4,073 trials on interatomic potentials, ranked by the learned potential PET-MAD, proposed its forms. r²SCAN relaxed the best in a periodic bicrystal, whose boundaries are about 14 Å apart, and this is the lowest that ended soundly, or the simplest that ties with it. It was then set between two perfect crystals at r²SCAN's lattice, which were held at the offset of that bicrystal's grains, and r²SCAN relaxed the 26 Å between them again, in a slab with about 7 Å or more of each.", "tests": "On 15 ordered grain boundaries in 11 conductors, 25 Å of each crystal in the slab changed the resistance by at most 0.5%. Relaxing a region about 10 Å thicker around each of those boundaries changed its resistance by at most 2%. As a second code, SIESTA with TBtrans repeated 200 of our smaller ordered boundaries in PBEsol, on the same structures and by the same formula. Of those, 95 had a guest, and 183 were drawn at random. It gave no result on 2 more. Our DFT code's whole resistance differed from SIESTA's by a median 1.3%, and by at most 20%.", "lab_check": "This method missed its lab check. As a share of what measured polycrystals show for each boundary crossed, which is itself uncertain by up to twofold, the median resistance of clean coincidence boundaries was about 90% in Al, 20% in Cu and 20% in Ni. Against less certain measurements it was about 50% in Au and 80% in Mo. Aluminium's coherent twin resisted 9 times as much as in its one measurement, in each of two programs. Earlier studies by this method missed too, as real boundaries in bulk metals resisted more than the calculated ones.", "doubts": ["Some of these results are doubtful; see the notes after them."], "results": {"r²SCAN": {"specific_resistance_fOhm_m2": 3.48, "conductance_per_fOhm_m2": 0.1861, "perfect_crystal's_ballistic_conductance_per_fOhm_m2": 0.527, "percent_of_channels_reflected": 64.7, "program's_estimate_of_the_k_sum's_error_in_the_conductance_percent": 0.7}, "PBEsol": {"specific_resistance_fOhm_m2": 3.19, "conductance_per_fOhm_m2": 0.2013, "perfect_crystal's_ballistic_conductance_per_fOhm_m2": 0.564, "percent_of_channels_reflected": 64.3, "program's_estimate_of_the_k_sum's_error_in_the_conductance_percent": 0.8}, "LAK": {"specific_resistance_fOhm_m2": 3.74, "conductance_per_fOhm_m2": 0.1748, "perfect_crystal's_ballistic_conductance_per_fOhm_m2": 0.506, "percent_of_channels_reflected": 65.4, "program's_estimate_of_the_k_sum's_error_in_the_conductance_percent": 0.7}}, "range_across_methods_as_percent_of_their_mean": 15.8, "resistivity_that_one_such_boundary_across_a_line_every_10_nm_would_add_uOhm_cm": {"r²SCAN": 34.8, "PBEsol": 31.9, "LAK": 37.4}, "copper_calculated_likewise": {"boundary": "Σ5 (210)[001] symmetric tilt boundary", "specific_resistance_fOhm_m2": {"r²SCAN": 0.142, "PBEsol": 0.14, "LAK": 0.146}, "this_boundary's_over_that": {"r²SCAN": 25, "PBEsol": 23, "LAK": 26}}, "the_boundary": {"about": "In r²SCAN, for the clean boundary in the periodic bicrystal. A bond joins atoms within 3.9 Å. An atom is disturbed if its neighbours lie, as a root mean square, over a tenth of the shortest bond from their places in either grain. The grains are distorted even in their middles, so the bicrystal's two boundaries interact. ", "lattice_constants_A": [3.245, 3.245, 5.154], "energy_J_m2": 0.6, "excess_volume_A3_per_A2": 0.01, "repeat's_area_A2": 73.7, "the_boundary's_plane_is": "no mirror or glide plane", "disturbed_atoms_per_nm2": 35.3, "net_bonds_missing_per_nm2": 6.8, "shortest_distances_A": {"bicrystal": {"Zr–Zr": 2.79}, "bulk": {"Zr–Zr": 3.19}}}, "its_electrons": {"method": "r²SCAN", "percent_reflected_at_0.15_eV_below_the_Fermi_level_at_it_and_0.15_eV_above": [65, 64, 67]}, "structure": {"repeat_in_the_plane_A": [[5.6207, 0.0, 0.0], [2.8103, 13.1176, 0.0]], "lower_crystal": {"fills_the_heights_below_A": 0.936, "vectors_A": [[5.6207, 0.0, 0.0], [2.8103, 13.1176, 0.0], [0.0, -6.0571, 0.6375]], "atoms_A": [["Zr", 1.637, 4.547, 6.833], ["Zr", 3.511, 6.572, 5.239]]}, "atoms_between_A": [["Zr", 1.644, 6.58, 1.094], ["Zr", 6.323, 3.553, 1.412], ["Zr", 1.647, 0.525, 1.736], ["Zr", 3.513, 10.625, 2.043], ["Zr", 4.442, 7.596, 2.361], ["Zr", 3.516, 4.558, 2.686], ["Zr", 4.449, 1.521, 2.981], ["Zr", 6.325, 11.618, 3.331], ["Zr", 7.253, 8.617, 3.65], ["Zr", 6.334, 5.586, 3.96], ["Zr", 1.625, 2.526, 4.289], ["Zr", 3.497, 12.614, 4.614], ["Zr", 4.448, 9.609, 4.927], ["Zr", 3.515, 6.605, 5.227], ["Zr", 4.487, 3.548, 5.532], ["Zr", 3.516, 0.512, 5.838], ["Zr", 7.225, 10.6, 6.226], ["Zr", 6.378, 7.591, 6.519], ["Zr", 1.65, 4.506, 6.761], ["Zr", 0.667, 1.452, 7.215], ["Zr", 4.44, 11.623, 7.54], ["Zr", 3.595, 8.676, 7.859], ["Zr", 4.408, 5.615, 8.012], ["Zr", 3.465, 2.463, 8.3], ["Zr", 7.232, 12.54, 8.774], ["Zr", 6.329, 9.664, 9.181], ["Zr", 1.715, 6.665, 9.338], ["Zr", 6.303, 3.618, 9.521], ["Zr", 1.702, 0.329, 10.296], ["Zr", 3.613, 10.483, 10.539], ["Zr", 4.494, 7.428, 10.665], ["Zr", 3.568, 4.433, 10.758], ["Zr", 4.519, 1.461, 10.964], ["Zr", 6.718, 11.757, 11.983], ["Zr", 7.065, 8.677, 12.01], ["Zr", 6.777, 5.687, 12.136], ["Zr", 1.333, 2.663, 12.236], ["Zr", 4.62, 4.181, 13.511], ["Zr", 0.593, 0.016, 13.581], ["Zr", 4.721, 10.189, 13.595], ["Zr", 3.621, 7.188, 13.661], ["Zr", 3.328, 1.283, 13.671], ["Zr", 7.634, 9.914, 14.76], ["Zr", 1.935, 4.118, 14.772], ["Zr", 6.452, 7.088, 14.787], ["Zr", 6.698, 12.484, 15.591], ["Zr", 5.129, 2.259, 15.812], ["Zr", 4.155, 5.493, 16.228], ["Zr", 4.55, 8.756, 16.33], ["Zr", 3.849, 11.75, 16.566], ["Zr", 2.234, 1.547, 16.959], ["Zr", 1.097, 4.414, 17.597], ["Zr", 2.062, 7.428, 17.655], ["Zr", 6.871, 10.465, 17.924], ["Zr", 4.927, 0.527, 18.414], ["Zr", 3.916, 3.557, 18.688], ["Zr", 4.906, 6.639, 18.931], ["Zr", 3.917, 9.565, 19.26], ["Zr", 4.986, 12.541, 19.489], ["Zr", 1.245, 2.453, 19.946], ["Zr", 2.065, 5.584, 20.297], ["Zr", 6.793, 8.609, 20.519], ["Zr", 7.731, 11.603, 20.833], ["Zr", 3.951, 1.469, 21.251], ["Zr", 4.932, 4.521, 21.504], ["Zr", 4.015, 7.559, 21.827], ["Zr", 4.915, 10.61, 22.134], ["Zr", 1.167, 0.49, 22.429], ["Zr", 2.107, 3.54, 22.79], ["Zr", 6.78, 6.565, 23.125], ["Zr", 2.111, 9.587, 23.401], ["Zr", 6.811, 12.599, 23.75], ["Zr", 4.928, 2.534, 24.073], ["Zr", 3.991, 5.569, 24.367], ["Zr", 4.91, 8.595, 24.694], ["Zr", 3.978, 11.606, 25.015], ["Zr", 2.115, 1.513, 25.32], ["Zr", 1.184, 4.548, 25.664], ["Zr", 2.113, 7.582, 25.978], ["Zr", 6.794, 10.602, 26.287], ["Zr", 4.922, 0.515, 26.613]], "upper_crystal": {"fills_the_heights_above_A": 26.763, "vectors_A": [[-5.6207, 0.0, 0.0], [-2.8103, -13.1176, 0.0], [0.0, 6.0571, 0.6375]], "atoms_A": [["Zr", 6.794, 8.57, 20.547], ["Zr", 4.92, 6.545, 18.954]]}}, "notes_on_the_results": {"doubts": ["The bicrystal in which it was searched was distorted even in its grains' middles, so thicker grains may have another form."]}, "run_times": ["r²SCAN relaxation between two leads, in our DFT code (125 atoms): 459 s on 32 vCPUs (AMD EPYC 9755).", "r²SCAN transmission in our DFT code (175 atoms): 327 s on one H100.", "PBEsol transmission in our DFT code (175 atoms): 325 s on one H100.", "LAK transmission in our DFT code (175 atoms): 621 s on one H100."]}